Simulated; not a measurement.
{"formula": "SrGa2Ge2O8", "space_group": "P2_1/c", "property": "point defect", "of": {"defect": "Ga vacancy", "site": ["Ga", "4e", 0.4329, 0.0762, 0.7348]}, "method": {"name": "r²SCAN supercell at one k-point, searched from several starting structures in PBEsol, corrected for its size, and set against HSE06's band edges", "program": "VASP 6.6.1, with our DFT code for the band edges and the permittivity, and pydefect 0.10.1 for the correction", "known_error": "This sort of defect wasn't checked systematically, but donors' levels deeper than 0.1 eV were 0.4 eV from measured ones on average, and anion vacancies' 0.6 eV; formation energies were 0.5 eV off for Schottky and Frenkel pairs, nearly all in halides, and a like calculation of neutral oxygen vacancies was 0.8 eV off."}, "notes": ["The remaining notes are on the crystal's structure and ground state.", "The gap in r²SCAN is typically 20 to 30% too narrow, by our tests."], "caution": "Some of these results are doubtful; see the notes after them.", "structure": {"cell": {"a": 8.592, "b": 9.694, "c": 9.214, "beta": 90.51}, "sites": [["Sr", "4e", 0.2499, 0.0869, 0.1152], ["Ga", "4e", 0.069, 0.6934, 0.0532], ["Ga", "4e", 0.4329, 0.0762, 0.7348], ["Ge", "4e", 0.0618, 0.0799, 0.7428], ["Ge", "4e", 0.4411, 0.6986, 0.0575], ["O", "4e", 0.0166, 0.0789, 0.3089], ["O", "4e", 0.0666, 0.6271, 0.6183], ["O", "4e", 0.0697, 0.1976, 0.6001], ["O", "4e", 0.2448, 0.075, 0.8292], ["O", "4e", 0.2614, 0.6348, 0.0022], ["O", "4e", 0.4243, 0.1981, 0.5843], ["O", "4e", 0.433, 0.6296, 0.6174], ["O", "4e", 0.4809, 0.0917, 0.3055]], "relaxed_in": "r²SCAN", "starting_structure": "a measured one from the Crystallography Open Database"}, "values": {"host_band_gap_eV": 5.15, "stable_charges": [2, 1, 0, -1, -3], "further_charges_may_be_stable": true, "transition_levels": [{"charges": "+2/+1", "above_valence_band_eV": 1.17, "below_conduction_band_eV": 3.98}, {"charges": "+1/0", "above_valence_band_eV": 2.07, "below_conduction_band_eV": 3.08}, {"charges": "0/-1", "above_valence_band_eV": 2.17, "below_conduction_band_eV": 2.98}, {"charges": "-1/-3", "above_valence_band_eV": 3.14, "below_conduction_band_eV": 2.01}], "formation_energy_with_fermi_level_at_valence_band_top_eV": {"+3": 2.66, "+2": 2.54, "+1": 3.71, "0": 5.78, "-1": 7.94, "-2": 11.11, "-3": 14.21}, "formation_energy_with_fermi_level_in_mid_gap_eV": 5.37, "growth_for_these_energies": {"favours_the_defect": "most", "chemical_potentials_from_elements_at_0_K_eV": {"Ga": -3.65}, "in_equilibrium_with": ["O₂ gas at 1000 K and 1 bar", "solid SrGe₄O₉ from the Materials Project", "solid SrGeO₃ from the Materials Project"]}, "opposite_growth": {"chemical_potentials_from_elements_at_0_K_eV": {"Ga": -1.03}, "in_equilibrium_with": ["elemental Ge", "solid Ga₂O₃ from the Materials Project", "solid Sr₂Ga₂GeO₇ from our own calculations"], "adds_to_formation_energy_eV": 2.62}, "unpaired_electrons": {"+2": 1, "+1": 0, "0": 1, "-1": 0, "-3": 0}, "capture_of_a_carrier": {"charge_before": 0, "captures": "electron", "zero_phonon_line_eV": 2.98, "relaxation_energy_eV": 1.2, "mean_phonon_energy_meV": 59, "huang_rhys_factor": null, "classical_barrier_to_nonradiative_capture_eV": 0.66, "emission_peak_if_radiative_eV": 1.78, "emission_width_at_300_K_eV": 0.69}}, "ground_state": {"method": "r²SCAN", "program": "our DFT code", "energy_above_hull_meV_per_atom": 0, "magnetic_order": "none"}, "notes_on_the_results": {"notes": ["Charges from +3 to −3 were calculated, in a supercell of 104 atoms whose images lie 12.5 Å apart. There, at one mean-value k-point, away from Γ, VASP relaxed 60 defect structures with PBEsol, and then, with r²SCAN, the best at each charge that the defect held. A relaxation stops, often at its first step in the second functional, once it is predicted to gain under 4 meV more in the first or 8 meV in the second, and that gain is counted. One that runs out of steps may have up to 50 meV left. The size correction (after Kumagai and Oba) uses a static permittivity of 7.0 to 7.6 by axis. Of two sites it is on the one that is lowest at a charge of −3, by 0.62 eV in PBEsol. Its other charges were started only there, and on another site its levels may differ.", "Aligned by the mean electrostatic potential, HSE06's valence-band top lies 0.83 eV below r²SCAN's, and its conduction-band bottom 0.37 eV above r²SCAN's, whose gap is 3.94 eV with the supercell's settings. Unless it is said below, a deep level stays put while those edges move, so its depth changes by that edge's shift.", "The level (−1/−3) takes more than one electron at once, but there the charge −2 lies 0.03 eV higher, so near that a negative U isn't shown.", "At a charge of −3, one O atom nearby moves 1.0 Å away from the site, and then has 1 Ge at 1.76 Å, 1 Ga at 2.05 Å and 1 Sr at 2.47 Å, while 3 other O atoms move 0.6 to 0.8 Å. At a charge of −1, one O atom nearby moves 1.1 Å towards the site, and then has 1 O at 1.44 Å, while 3 other O atoms move 0.7 Å. At a charge of 0, with one unpaired electron and 84% of the atoms' spin on two O, one O atom nearby moves 1.1 Å towards the site, and then has 1 O at 1.44 Å, while 3 other O atoms move 0.6 to 0.7 Å. At a charge of +1, one O atom nearby moves 2.0 Å, into the empty site, and then has 2 O at 1.41 to 1.49 Å. At a charge of +2, with one unpaired electron and 60% of the atoms' spin on one O, one O atom nearby moves 2.0 Å, into the empty site, and then has 2 O at 1.40 to 1.46 Å.", "At a charge of 0 the defect can capture an electron from the conduction-band bottom, which frees 2.98 eV. The atoms then move, by 5.1 amu^½ Å in mass-weighted distance, and give 1.20 eV to phonons, so the emission peaks at 1.78 eV. Of that relaxation, 0.35 eV is the correction for the cell's size, mostly for the ions' polarisation beyond it. The motion and its forces are only those within the cell. By the forces that set off that motion, the phonons' mean energy is 59 meV, and so the Huang–Rhys factor is 20. That makes the band 0.62 eV wide at half its height in the cold, and 0.69 eV at 300 K. The two states' parabolas cross 0.66 eV up, which is the classical barrier to capture without light. Any error in HSE06's gap passes into these energies. Stiff modes rule the phonons' mean energy, and far softer ones the atoms' motion, so that Huang–Rhys factor can't be trusted. In our tests in GaN, this method's emission peaks were 0.15 to 0.9 eV too low.", "At a charge of +3 at least one starting structure didn't settle, or rearranged the whole cell, and is left out. At a charge of −1 or above, the vacancy's holes can bond the anions around it in many ways. So further starting structures brought those anions together, or moved one towards the empty site. The most promising new structures, if any, were also relaxed in r²SCAN, and count where it finds them clearly lower. A still lower one isn't ruled out.", "With the Fermi level at the valence-band top, Ge on Ga's site and a distant vacancy of Ge together cost 2.9 eV less, so there this vacancy may turn into such a pair.", "O₂ is taken as no richer than at 1000 K and 1 bar, and all else is at 0 K. With the Fermi level less than 0.41 eV below the conduction-band bottom its energy is below zero, so it would form until it had pushed the Fermi level back.", "The size correction reaches 2.2 eV, so the energy at a charge of −3 is less sure. The charge 0 is stable by only 0.05 eV, which is within this method's error, so it may not be stable at all. Only the nearest neighbours are listed, so longer bonds may be left out. HSE06 often makes so wide a gap too narrow, by a few tenths of an eV or, in the widest, by over 2 eV, so levels may lie further from one edge or both than is given, and one just inside the true gap may be missed. The edges' error also passes into the formation energies of charged states, and of those with a shallow or localised carrier."]}, "run_times": {"this_property": ["Our DFT code, r²SCAN single point (52 atoms, 16 k-points): 18 s on 16 vCPUs (AMD EPYC).", "Our DFT code, HSE06 single point (52 atoms, 8 k-points): 2.4 min on 32 vCPUs (AMD EPYC).", "Our DFT code, r²SCAN single point with band energies (52 atoms, 36 k-points, bands at 4 k-points): 25 s on 16 vCPUs (AMD EPYC).", "Our DFT code, r²SCAN DFPT Γ-point phonons, permittivity and Born charges with their ground state (52 atoms, 16 k-points, further k-points of its own for the field's response): 5.2 min on 16 vCPUs (AMD EPYC).", "pydefect, finite-size charge corrections, 68 runs: 2 to 3 s each on 4 vCPUs (AMD EPYC), summing to 3.0 min.", "Its runs, timed or not, include those on the perfect crystal, and any on an element, but not those behind its hull of competing phases."]}}